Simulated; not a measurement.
{"formula": "LaIr5", "space_group": "P6/mmm", "property": "electron–phonon coupling and superconductivity", "method": {"name": "An attempt at harmonic phonons and their coupling to the electrons by linear response in PBEsol, with spin–orbit coupling", "program": "dft", "known_error": "In our tests on 11 heavy superconductors it gave 0.4 to 3.4 times the measured transition temperatures, and typically 0.8 times."}, "notes": ["The second relaxation has no spin–orbit coupling.", "It's in PBEsol since we don't run r²SCAN's linear response with spin–orbit coupling.", "The remaining notes are on the crystal's structure and ground state.", "A real form can lie above another if it is made at high pressure or temperature. DFT can also misrank two forms, as r²SCAN puts rutile above anatase, and hcp Co above bcc."], "caution": "The crystal's structure or ground state is in some doubt; see the notes after the results.", "structure": {"cell": {"a": 5.353, "c": 4.303}, "sites": [["La", "1a", 0, 0, 0], ["Ir", "2c", "1/3", "2/3", 0], ["Ir", "3g", 0.5, 0, 0.5]], "relaxed_in": "r²SCAN", "starting_structure": "a measured one from the Crystallography Open Database"}, "values": {"electron_phonon_coupling_lambda": null, "superconducting_temperature_K": null}, "ground_state": {"method": "r²SCAN", "program": "dft", "energy_above_hull_meV_per_atom": 81, "magnetic_order": "none"}, "notes_on_the_results": {"notes": ["No value is given. In PBEsol it has an imaginary harmonic phonon, of 8.9i meV at q = (0.33, 0, 0.33) in the reciprocal axes of the cell that is given. The crystal may distort, or be held by its atoms' own motion, or the functional may be wrong. In that phonon, Ir has 94% of the atoms' mean square displacement. That displacement is 78% in the plane of a and b and 22% along c. Of the mean square motion between Ir and its nearest neighbours (Ir), 3% is along the bonds and the rest across them. For the linear response, the crystal was first relaxed again in PBEsol, where its volume is 1.8% smaller.", "The remaining notes are on the crystal's structure and ground state.", "Another structure of this formula, one built by analogy with a form of LaCo₅, in space group Imma, lies 79 meV per atom below the crystal."]}, "run_times": {"this_property": ["PBEsol single point, 2 runs (6 atoms): 5 s (150 k-points) and 9 s (1,200 k-points) on 4 vCPUs (AMD EPYC).", "PBEsol relaxation (6 atoms, 441 k-points, 6 steps): 9 s on 4 vCPUs (AMD EPYC).", "PBEsol+SOC DFPT electron–phonon coupling with its ground state, Boltzmann resistivity and Eliashberg equations, stopped early after an imaginary phonon (6 atoms, 9×9×9 k-mesh, 3×3×3 q-mesh): 6.3 min on 60 vCPUs (Intel Xeon).", "Together these used 6.3 vCPU-hours."]}}